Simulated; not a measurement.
{"formula": "RbHoO2", "space_group": "R-3m", "property": "Raman spectrum", "method": {"name": "harmonic modes at Γ, from force constants, Born charges and Raman tensors by perturbation theory in r²SCAN, with Placzek's formula for a powder's areas at 532 nm and 300 K, off resonance", "program": "Our DFT code for the Raman tensors, 0.2.0 for the vibrations, the Born charges and the permittivity for the crystal's structure, with our own scripts for the modes, their symmetries and their areas", "known_error": "In our tests on 40 insulators, half of 110 measured Raman lines were met within 1.4%, and nine in ten within 7%; the line of largest area was the one that is measured strongest in 8 of 10 crystals (whose spectra we took from memory), and no efficiency was set against a measured one."}, "notes": ["Strongest means of largest area. Widths aren't calculated, and a narrow line may stand taller.", "Only a few kinds of bond are examined in naming a mode's motion, so it may also stretch others.", "Our tests of these vibrations against measurement had no crystal with a partly filled 4f shell in the core.", "The remaining notes are on the crystal's structure and ground state.", "Ho is calculated as trivalent, with its 4f electrons held in the core, so their moment and levels are left out. Its PAW file is pslibrary's, regenerated with an added f projector that was set by agreement with VASP.", "The gap in r²SCAN is usually too narrow, but the 4f levels that are left out, above all Pr's and Tb's, can really lie inside a wide gap, and make the real one narrower still."], "structure": {"cell": {"a": 3.456, "c": 19.498}, "sites": [["Rb", "3a", 0, 0, 0], ["Ho", "3b", 0, 0, 0.5], ["O", "6c", 0, 0, 0.225]], "relaxed_in": "r²SCAN", "starting_structure": "a measured one from the Crystallography Open Database"}, "values": {"lines_allowed_by_symmetry": 2, "strongest_line_cm-1": 367, "strongest_line_percent_of_area": 98, "strongest_line_efficiency_1e-9_per_cm_per_sr": null, "total_efficiency_1e-9_per_cm_per_sr": null, "lines": [{"frequency_cm-1": 367, "symmetry": "Eg", "area_percent_of_strongest": 100, "kinetic_energy_and_motion": "O 100%; stretches Ho–O"}, {"frequency_cm-1": 487, "symmetry": "A1g", "area_percent_of_strongest": 2, "kinetic_energy_and_motion": "O 100%"}], "optical_modes_by_where_symmetry_allows_them": {"Raman": "A1g + Eg", "infrared": "2A2u + 2Eu"}, "mean_electronic_permittivity": 3.46}, "ground_state": {"method": "r²SCAN", "program": "our DFT code", "energy_above_hull_meV_per_atom": 0, "magnetic_order_without_4f_moments": "none"}, "notes_on_the_results": {"notes": ["A separate calculation of its harmonic spectrum, by frozen waves, found no imaginary mode at its own wavevectors.", "The structure was relaxed with older ones, and in this build has forces of up to 0.26 eV/Å. The vibrations, the Born charges and the permittivity have the older ones too. That build's file for Ho also holds the 4f electrons in the core, which may make the lines too weak, so their efficiencies have no value. It would give slightly different vibrations and structure, which could change the weaker lines' areas, but all the values are for the printed structure."]}, "run_times": {"this_property": ["Our DFT code, r²SCAN DFPT Γ-point phonons, permittivity and Born charges with their ground state (4 atoms, 196 k-points, 256-point k-mesh for the field's response in a reduced basis, 672-point k-mesh for the sum of the electric susceptibility): 1.9 min on 4 vCPUs (Intel Xeon).", "Our DFT code, r²SCAN DFPT Raman tensors and χ⁽²⁾ with their ground state (4 atoms, 5×5×5 k-mesh, further k-points of its own for the field's response): 19 s on 16 vCPUs (Intel Xeon).", "Together these used 13 vCPU-minutes."]}}